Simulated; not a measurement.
{"formula": "PtGaAl4", "space_group": "I4_1/amd", "property": "electric field gradients and quadrupole couplings", "method": {"name": "r²SCAN", "program": "dft", "known_error": "These runs use's own PAW data, which differ from the ground state's."}, "notes": ["The gradients are for atoms at rest. Vzz is the tensor's principal value of largest size. A coupling is the size of eQVzz/h, for the isotope's tabulated quadrupole moment Q (Stone, IAEA, INDC(NDS)-0833, 2021).", "Spin–orbit coupling is left out, which can move the gradients at and beside Pt. In our tests it moved some heavy elements' by next to nothing, and Bi's in Bi₂Se₃ by over half.", "We haven't compared a gradient at Pt with measurement, so the known error doesn't cover it."], "caution": "Some of these results are doubtful; see the notes after them.", "structure": {"origin_choice": 2, "cell": {"a": 5.952, "c": 11.906}, "sites": [["Pt", "4a", 0, 0.75, 0.125], ["Ga", "4b", 0, 0.25, 0.375], ["Al", "16f", 0.2378, 0, 0]], "relaxed_in": "r²SCAN", "starting_structure": "a calculated one from the Alexandria database"}, "values": {"sites": {"Pt": {"Vzz_1e21_V_per_m2": -2.74, "asymmetry": 0.0, "Vzz_axis": "along c"}, "Ga": {"Vzz_1e21_V_per_m2": 0.69, "asymmetry": 0.0, "isotope": "69Ga", "quadrupole_coupling_size_MHz": 2.85, "highest_NQR_line_MHz": 1.42}, "Al": {"Vzz_1e21_V_per_m2": -2.26, "asymmetry": 0.79, "isotope": "27Al", "quadrupole_coupling_size_MHz": 8.01, "highest_NQR_line_MHz": 2.19}}}, "ground_state": {"method": "r²SCAN", "program": "dft", "energy_above_hull_meV_per_atom": 0, "magnetic_order": "none"}, "notes_on_the_results": {"notes": ["At Pt, a coarser mesh of k-points changes the gradient by 5%.", "By Löwdin's projections in the DFT code, Pt's d orbitals hold 9.01 electrons, and dxy + dx²−y² − (dxz + dyz)/2 − dz² is +0.01, with z along the axis of Vzz. These counts move charge from anions to cations, so they compare only between sites with like neighbours, and to about 0.03 electron. A positive imbalance makes Vzz more positive, but uneven p orbitals, which aren't counted, often outweigh it.", "The gradient at Pt is what is left of large parts that cancel.", "At Ga and Al, a coarser mesh of k-points may change the gradient by up to a quarter, or by 0.04 × 10²¹ V/m² where it is small.", "The remaining notes are on the crystal's structure and ground state.", "The crystal's relaxation began in space group Imma with 12 atoms in the primitive cell, and ended within 0.03 Å of the higher symmetry of space group I4_1/amd."]}, "run_times": {"this_property": ["r²SCAN single point with electric field gradients (12 atoms, 972 k-points): 36 s on 4 vCPUs (Intel Xeon).", "r²SCAN single point with electric field gradients on a coarser k-mesh as a check (12 atoms, 432 k-points): 23 s on 4 vCPUs (Intel Xeon).", "r²SCAN single point (12 atoms, 432 k-points): 9 s on 16 vCPUs (AMD EPYC).", "Together these used 6.3 vCPU-minutes."]}}